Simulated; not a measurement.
{"formula": "Ba6Si2I3Cl", "space_group": "C2/m", "property": "orbital make-up of the electronic states", "method": {"name": "r²SCAN+rVV10, with Löwdin's projections of the states", "program": "our DFT code", "known_error": "In our tests on 61 crystals, our DFT code and VASP agreed within 0.05 eV on a centre and 1 point on a share nine times in ten, but another choice of orbitals often changes a share by 10 to 60% of itself, and typically moves a centre by 0.1 eV, or by 0.3 for an early metal's d and 0.7 for a metal's p."}, "notes": ["Our DFT code projects the states on free atoms' orbitals, made orthogonal by Löwdin's method, and our own script averages over energy, so counts and shares are approximate.", "A shell's centre is the mean energy of the middle 80% of its filled states, over all its element's atoms, and its marks are the means around their 10% and 90% points. Its count includes its share of the bonds, so a formally empty shell has one too.", "Energies are from the Fermi level, and states are counted down to −17 eV. A shell may have gaps between its marks, so its centre is a mean and needn't be a level. Weight in a distant band can pull a mark far out, and the centre too.", "Densities of states are of both spins, and are converged to about 5%, except beside narrow peaks and in dips. Those at the Fermi level are averaged over about 0.1 eV, so beside a steep edge they take in its tail.", "The rest of the states lies in shells that aren't named, such as most elements' outer s, or in no orbital, as between the atoms. Most metals' empty p shells aren't projected on, so their neighbours' counts and shares take in part of that weight.", "The empty d shell of Ba is projected on for the shares, and not for the counts.", "The d shell of Ba is wide enough to take in part of the neighbours' states, so its weight at the Fermi level can be too high.", "These states are calculated without spin–orbit coupling, which would split Ba 5p and I 5p."], "caution": "The crystal's structure or ground state is in some doubt; see the notes after the results.", "values": {"filled_shells": {"Ba 5p": {"electrons_per_atom": 6.0, "centre_eV": -14.11, "lower_mark_eV": -14.8, "upper_mark_eV": -13.6}, "Si 3p": {"electrons_per_atom": 4.4, "centre_eV": -0.51, "lower_mark_eV": -1.7, "upper_mark_eV": -0.2}, "I 5p": {"electrons_per_atom": 5.7, "centre_eV": -4.74, "lower_mark_eV": -5.2, "upper_mark_eV": -4.3}, "Cl 3p": {"electrons_per_atom": 5.8, "centre_eV": -6.17, "lower_mark_eV": -6.3, "upper_mark_eV": -6.0}}, "states_at_the_fermi_level_per_eV_per_atom": 0.12, "mean_states_per_eV_per_atom_in_ranges_from_the_fermi_level": {"−1.5 to 0 eV": 0.67, "−0.3 to 0 eV": 0.76, "0 to 0.3 eV": 0.075, "0 to 1.5 eV": 0.41}, "shares_at_the_fermi_level_percent": {"Ba 5d": 48, "Si 3p": 47, "I 5p": 1, "the rest": 4}, "states_at_the_fermi_level_per_eV_per_atom_of_its_element": {"Ba 5d": 0.11, "Si 3p": 0.34, "I 5p": 0.005, "Cl 3p": 0.001}}, "structure": {"cell": {"a": 21.698, "b": 4.855, "c": 9.847, "beta": 107.01}, "sites": [["Ba", "4i", 0.1642, 0, 0.6071], ["Ba", "4i", 0.1769, 0, 0.0538], ["Ba", "4i", 0.4875, 0, 0.2641], ["Si", "4i", 0.3413, 0, 0.1847], ["I", "2a", 0, 0, 0], ["I", "4i", 0.3381, 0, 0.6743], ["Cl", "2c", 0, 0, 0.5]], "relaxed_in": "r²SCAN+rVV10", "starting_structure": "a calculated one from the Alexandria database"}, "ground_state": {"method": "r²SCAN+rVV10", "program": "our DFT code", "energy_above_hull_meV_per_atom": 42, "magnetic_order": "none"}, "notes_on_the_results": {"notes": ["Within 1.5 eV of the Fermi level the density of states, per eV and atom and averaged over about 0.1 eV, is highest (1.68) at −0.45 eV. It stays above half of that from −0.58 to −0.18 eV. Unaveraged, it is under 0.002, as in a gap or a very light band, from about −4.17 to −1.17 eV.", "The remaining notes are on the crystal's structure and ground state.", "The ground state's bands, in r²SCAN+rVV10, touch or overlap only slightly, and that functional can close a real gap."]}, "run_times": {"this_property": ["Our DFT code, r²SCAN+rVV10 single point with density of states, 2 runs (12 atoms, 256 k-points, 1,372-point k-mesh for the density of states): 62 s to 3.0 min each on 16 vCPUs.", "Of these, the runs added for the analysis of the shells (methods run: r²SCAN+rVV10) used 48 vCPU-minutes.", "Of these, the runs added for the analysis of the Fermi level (methods run: r²SCAN+rVV10) used 17 vCPU-minutes.", "A calculation may also rest on runs that weren't added for it."]}}